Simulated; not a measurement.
{"formula": "Zn4B6O13", "space_group": "I-43m", "property": "second-order optical susceptibility", "method": {"name": "r²SCAN perturbation theory to third order, for the electrons at low frequency with the ions held", "program": "The DFT code, with our own scripts for the figures over directions", "known_error": "In our tests on 17 crystals with gaps over 1.5 eV in r²SCAN, a main entry was typically 15% from the one measured with infrared light and at worst 3 times it, in NaNO₂, and small entries were far rougher."}, "notes": ["The response has local fields but no excitons, and keeps r²SCAN's own gap, which is about 4.1 eV on its k-mesh, though a mesh can miss the band edges.", "d is half of χ⁽²⁾, in Voigt's notation with x, y and z along a, b and c. Symmetry, and Kleinman's at low frequency, gives the entries that aren't listed, and all change sign in the inverted crystal.", "A powder's d is Kurtz and Perry's root mean square over orientations, which ignores phase matching. The largest d is a size, without its sign.", "Miller's ratio is the powder's d over the cube of the mean linear susceptibility.", "A direction in square brackets is a lattice vector's.", "r²SCAN can make the gap of an oxide of Zn far too narrow and the electrons' response too large, as in our tests it made ZnO's d₃₃ three times what Zu et al. (arXiv:2304.14532) measured.", "The remaining notes are on the crystal's structure and ground state.", "The gap in r²SCAN is typically 20 to 30% too narrow, by our tests."], "structure": {"cell": {"a": 7.462}, "sites": [["Zn", "8c", 0.1527, 0.1527, 0.1527], ["B", "12d", 0.25, 0.5, 0], ["O", "2a", 0, 0, 0], ["O", "24g", 0.14, 0.14, 0.4151]], "relaxed_in": "r²SCAN", "starting_structure": "a measured one from the Crystallography Open Database"}, "values": {"powder_d_pm_per_V": 0.72, "largest_d_with_pump_and_harmonic_polarised_alike_pm_per_V": 0.98, "light_polarised_for_that_d": "along [111]", "d_pm_per_V": {"d14": 0.85}, "refractive_index": 1.764, "miller_ratio_pm_per_V": 0.076}, "measured": ["Measured: refractive index 1.7464 (at 589 nm)."], "ground_state": {"method": "r²SCAN", "program": "dft", "energy_above_hull_meV_per_atom": 0, "magnetic_order": "none"}, "run_times": {"this_property": ["r²SCAN DFPT Raman tensors and χ⁽²⁾ with their ground state (23 atoms, 3×3×3 k-mesh, further k-points of its own for the field's response): 48 s on 16 vCPUs (AMD EPYC)."]}}